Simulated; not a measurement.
{"formula": "P4S3", "space_group": "Pnma", "property": "relaxed structure and ground state", "method": {"name": "B3LYP", "program": "dft", "in_general": "The crystal is relaxed with density functional theory in a plane-wave PAW code, using B3LYP, a hybrid functional that was fitted to molecules, with a fifth of exact exchange, with spin. DFT starts from a learned potential's guess (PET-MAD or PET-OMat) where that lies near the starting structure, and from the starting structure too where the guess goes far. A few collinear magnetic orders are tried wherever a moment survives, and the relaxation keeps the starting symmetry unless such an order lowers it. All this is at 0 K, for perfectly ordered crystals, without zero-point energy, spin–orbit coupling, a Hubbard U or long-range dispersion forces. Here r²SCAN relaxes each crystal first and searches its magnetic orders. B3LYP then relaxes it again on a coarser k-mesh, and its energy is corrected to the usual mesh by the change that r²SCAN shows between the two. In HSE06, where we tested it, that leaves an error of about 2 meV per atom in an insulator, and up to 20 in a metal. Where both functionals give a crystal no moments and a gap of over 0.15 eV, and r²SCAN shows that the coarser mesh displaces its structure, that is corrected in the same way."}, "caution": "Some of these results are doubtful; see the notes after them.", "values": {"volume_Å3_per_atom": 136.18, "density_g_per_cm3": 0.38, "formation_energy_eV_per_atom": -0.209, "band_gap_eV": 4.59, "least_direct_gap_eV": 4.59, "magnetic_order": "none"}, "structure": {"cell": {"a": 18.312, "b": 16.946, "c": 24.574}, "sites": [["P", "4c", 0.0487, 0.25, 0.0578], ["P", "4c", 0.0682, 0.25, 0.1917], ["P", "4c", 0.1489, 0.25, 0.6599], ["P", "4c", 0.5061, 0.25, 0.9226], ["P", "8d", 0.0555, 0.1834, 0.6985], ["P", "8d", 0.1613, 0.1834, 0.1526], ["S", "4c", 0.1221, 0.25, 0.5763], ["S", "4c", 0.4867, 0.25, 0.3691], ["S", "8d", 0.0119, 0.6543, 0.3682], ["S", "8d", 0.1202, 0.1543, 0.0748]], "relaxed_in": "B3LYP", "starting_structure": "a calculated one from the Materials Project", "before_relaxation": {"space_group": "Pnma", "cell": {"a": 10.702, "b": 9.864, "c": 14.258}, "sites": [["P", "4c", 0.0228, 0.25, 0.0097], ["P", "4c", 0.0797, 0.25, 0.2358], ["P", "4c", 0.208, 0.25, 0.6789], ["P", "4c", 0.4683, 0.25, 0.965], ["P", "8d", 0.048, 0.137, 0.7428], ["P", "8d", 0.2301, 0.1366, 0.16], ["S", "4c", 0.1651, 0.25, 0.5357], ["S", "4c", 0.4315, 0.25, 0.3595], ["S", "8d", 0.0634, 0.5868, 0.3724], ["S", "8d", 0.1475, 0.0875, 0.0318]]}}, "notes_on_the_results": {"notes": ["Relaxed P₄S₃: space group Pnma, 56 atoms in the primitive cell, 136.18 Å³ per atom, 0.38 g/cm³", "Neighbours: P1 and P4 have 3 S at 2.13 Å. P2, P3, P5 and P6 have 1 S at 2.11 Å and 2 P at 2.26 Å. S1, S2, S3 and S4 have 2 P at 2.11 to 2.13 Å (103° apart).", "The strongest bonds, judged by their lengths, form separate P₄S₃ groups, and the shortest contact between those is S–S at 7.76 Å.", "DFT ends in this structure both from the starting structure and from a learned potential's guess. Those two relaxations were in r²SCAN, from whose result B3LYP went on.", "Formation energy: −0.209 eV per atom, from black P (space group Cmce; measured enthalpies usually start from red P or else from white P, which lies higher) and orthorhombic S₈ (space group Fddd).", "Magnetism: no moments.", "r²SCAN had relaxed the crystal to 27.03 Å³ per atom.", "Band gap (B3LYP): 4.59 eV, direct, at Γ. On this structure r²SCAN's gap is 3.46 eV, and direct."], "on_the_method": {"caveats": ["Its layers, chains or molecules are all but unbound in this functional, so its volume probably depends on where the relaxation stopped."]}}, "run_times": {"this_calculation": ["The learned potential PET-MAD, first guess at the structure, which DFT may not use (56 atoms): 13 s on 4 vCPUs (Intel Xeon).", "r²SCAN single point, 4 runs (56 atoms): from 15 s (8 k-points, spin-polarised) to 48 s (8 k-points) on 16 vCPUs, summing to 1.7 min.", "r²SCAN relaxation, 4 runs (56 atoms): from 13 s (4 k-points, 5 steps) to 29 s (8 k-points, 9 steps) on 16 vCPUs (AMD EPYC), summing to 87 s.", "B3LYP relaxation, 2 runs (56 atoms): 74 s (2 k-points, 2 steps) and 13 min (4 k-points, 20 steps) on 32 vCPUs (AMD EPYC).", "r²SCAN single point with band energies, 3 runs (56 atoms, 2 k-points): from 48 s (bands at 10 k-points) to 55 s (bands at 14 k-points) on 16 vCPUs (AMD EPYC), summing to 2.6 min.", "B3LYP single point (56 atoms, 1 k-point): 26 s on 32 vCPUs (AMD EPYC).", "Together these used 9.4 vCPU-hours."]}}